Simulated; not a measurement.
{"step": "Si3H8* → SiH3SiHSiH3* + H*", "covered_by": "N(CH3)2*, 6 in the cell, or 3.9 a nm²", "face": "TaSi₂(10-12)", "about": "Part of a network of reactions for the thermal atomic layer deposition of TaSi2 on itself. The slab was cut from the crystal at rev-vdW-DF2's lattice (a = 4.800, c = 6.586 Å), and is 7.6 Å thick, with its lowest 52% of atoms held and Si outermost. In rev-vdW-DF2 it had the lowest surface energy of 24 endings of 6 low-index faces that aren't polar, each in its smallest cell, at chemical potentials midway between those of the film's equilibria with its two neighbouring solids. In rev-vdW-DF2's tests of this slab with Cl, CO and an adatom, a finer k-mesh than the energies' moved an energy of adsorption by up to 0.009 eV (0.6%), a wider cell (where the site was the same) by 0.01 eV (0.7%), and more held layers by 0.06 eV (3.8%), where the percentages are of those energies' mean size.", "method": "Plane-wave PAW DFT in our DFT code. rev-vdW-DF2 made the structures and vibrations, from starts that learned potentials proposed, and r²SCAN+rVV10, optB88-vdW and RPBE are single points on those structures. optB88-vdW is close kin to rev-vdW-DF2, so their agreement shows little. RPBE has no dispersion, so it binds large fragments too weakly, to the slab and to each other. A star marks what is adsorbed. Energies are electronic, with no zero-point energy unless they say so. PET-MAD ran with D3 dispersion. The slab is Ta27Si60, with its lowest 45 atoms held, in a cell of 1.53 nm² by 25 Å, with a dipole correction. Its k-mesh is 2×2 shifted for structures and 3×3 shifted for energies, which are extrapolated from a Gaussian smearing of 0.2 eV. Each energy had a search for lower electronic states. rev-vdW-DF2's also tested for a magnet, and the other methods have spin only where it found one. In a bond or a structure the slab's atoms are marked (s) and the layer's (l), and z is from the slab's highest atom under the layer alone. Atoms count as bonded within 1.22 times the sum of their covalent radii plus 0.1 Å, and hollows of different stacking aren't told apart. Wavenumbers are with the slab held still, so by the reduced mass the stretch of a bond to one of its atoms is too low, by up to about half where that atom is much the lighter. The layer is held still too, so the stretch of a heavy atom's bond to one of its light atoms can be several times too low. The layer's copies are spectators, and whatever the equation names is added to them. Every structure has that same count, which stay whole on the slab but are arranged anew, and its energy is taken against the layer alone, as its own search arranged it, which needn't be the lowest way. What is added can squeeze the spectators into the rest of a small cell, which can cost more than on a wide face at this coverage. Only a metal atom that is added, bare or in a complex, may bond to spectators, and not if one of its ligands is their like. Any other bond to one counts as another species, and so as another step. Whether such a layer would form, or last at a process's temperature, isn't tested here. Each reactant and product is at its lowest found, in a cell of its own with the whole layer. But Si3H8* was sought by landing the free molecule, so a lower form may lie behind a barrier. A path may pass through such a form, and the values still count from the given one.", "the_layer_alone_in_rev-vdW-DF2": {"copies_by_their_bonds": {"N to 1 Si and 1 Ta": 3, "N to 1 Si": 3}}, "search": "The learned potential PET-MAD began 18 scans and 40 guesses with the bonds half made, tried tops in 96 further arrangements of the spectators, and refined the lowest. DFT tried 1 of its lowest paths, and a lower one may exist. Moves between sites, of the spectators too, are taken to be faster than the step.", "known_errors": ["Against 15 barriers of small molecules on Ru, Rh, Ir and NiAl, derived from measurements (three are those of functionals that match molecular beams, one of them RPBE), the mean absolute error was 0.41 eV (46% of the mean size) in rev-vdW-DF2, 0.50 (55%) in r²SCAN+rVV10, 0.35 (39%) in optB88-vdW and 0.16 (18%) in RPBE. On average rev-vdW-DF2 put the 7 from the gas 0.56 eV (77%) too low, the 5 splittings on the surface 0.29 eV (31%) too low and the 3 recombinations 0.28 eV (22%) too high. In rev-vdW-DF2, 29 differences between them of over 0.2 eV (0.87 on average) were 58% off, and 86% had the right sign. So rev-vdW-DF2 missed our pass mark (0.2 eV and 25%, with differences under 50% off and 85% right in sign). RPBE met it. Trends between faces are barely tested. No measured case had a halogen, a precursor or a large ligand, or was on Mo or a silicide.", "That check is of clean faces. Among spectators only two values were checked, water's binding among O on Ru and CO's barrier to burning among O on Rh (with 0.44 of a layer, against the measured 0.5), and the mean absolute error was 0.18 eV (20% of the mean size) in rev-vdW-DF2, 0.33 (37%) in r²SCAN+rVV10, 0.18 (21%) in optB88-vdW and 0.27 (30%) in RPBE. These are too few for a pass.", "A lower arrangement may exist. A fragment that is no step's reactant has seldom had such a start.", "Of 161 random states and tops on covered faces, a search twice as long from another seed found one lower by over 0.1 eV for 29 (18%), by 1.12 eV at most, and only a higher one for 25. It found one for 1 of the 2 that had none.", "In 14 random cases with no spin in the narrower cells, VASP's r²SCAN+rVV10 gave the saddles' heights over their two ends within 0.008 eV of this program's on average (1.0% of their mean size), and 0.04 eV at worst."], "outcome": "The top is a saddle that was converged on DFT's forces, with a negative curvature along its mode. DFT relaxations from its two sides gave the structures before and after it. Those could stop at 0.05 eV/Å, so either may be a shelf and no true minimum. The saddle's mode hardly changes the reacting Si–H distance, so it's mainly another motion, such as a turn, a slide or an approach to the slab.", "top_above_the_reactants_eV": {"covered": {"rev-vdW-DF2": 0.78, "r²SCAN+rVV10": 0.73, "optB88-vdW": 1.18, "RPBE": 1.87, "range": "1.14 eV, 100% of their mean size (0.45 eV without RPBE)"}, "clean": {"rev-vdW-DF2": 0.31, "r²SCAN+rVV10": 0.29, "optB88-vdW": 0.35, "RPBE": 0.32}}, "top_above_the_free_molecule_eV": {"covered": {"rev-vdW-DF2": 0.34, "r²SCAN+rVV10": 0.28, "optB88-vdW": 0.57, "RPBE": 2.26, "range": "1.98 eV, 230% of their mean size (0.29 eV without RPBE)", "signs": "agree"}, "clean": {"rev-vdW-DF2": -0.84, "r²SCAN+rVV10": -0.94, "optB88-vdW": -0.67, "RPBE": 0.23}}, "top_above_the_products_eV": {"covered": {"rev-vdW-DF2": 1.41, "r²SCAN+rVV10": 1.58, "optB88-vdW": 1.43, "RPBE": 1.44, "range": "0.17 eV, 12% of their mean size (0.17 eV without RPBE)"}, "clean": {"rev-vdW-DF2": 1.11, "r²SCAN+rVV10": 1.18, "optB88-vdW": 1.06, "RPBE": 0.85}}, "reaction_energy_eV": {"covered": {"rev-vdW-DF2": -0.63, "r²SCAN+rVV10": -0.85, "optB88-vdW": -0.25, "RPBE": 0.42, "range": "1.27 eV, 236% of their mean size (0.60 eV without RPBE)", "signs": "differ, but only by RPBE's"}, "clean": {"rev-vdW-DF2": -0.8, "r²SCAN+rVV10": -0.89, "optB88-vdW": -0.71, "RPBE": -0.53}}, "rise_of_the_top_from_the_clean_face_eV": {"rev-vdW-DF2": 1.18, "r²SCAN+rVV10": 1.22, "optB88-vdW": 1.24, "RPBE": 2.03, "range": "0.85 eV, 60% of their mean size (0.06 eV without RPBE)", "signs": "agree"}, "rates": {"about": "By transition-state theory, at kT/h over the highest in free energy of the top and the two sides, with no tunnelling, diffusion or count of equivalent paths. Where two fragments meet, a constant is per site, and is to be multiplied by both coverages. The adsorbate's atoms vibrate harmonically on a rigid slab, with imaginary modes and those under 50 cm⁻¹ raised to that, which understates the entropy of what is loosely bound. They leave out the layer's own vibrations and the entropy of its arrangements.", "°C": [200, 300, 400], "forward": {"rev-vdW-DF2_zero_point_change_to_the_top_eV": -0.04, "rev-vdW-DF2_prefactor_over_the_top_at_300_°C_per_s": "5.1e+09", "log10_rate_constant_per_s": {"rev-vdW-DF2": [1.9, 3.2, 4.1], "r²SCAN+rVV10": [2.4, 3.6, 4.5], "optB88-vdW": [-2.4, -0.3, 1.1], "RPBE": [-9.7, -6.4, -4.1], "range": [12.1, 10.0, 8.6], "range_without_RPBE": [4.8, 3.9, 3.4]}}, "backward": {"rev-vdW-DF2_zero_point_change_to_the_top_eV": 0.02, "rev-vdW-DF2_prefactor_over_the_top_at_300_°C_per_s": "1.9e+12", "log10_rate_constant_per_s": {"rev-vdW-DF2": [-2.9, -0.3, 1.6], "r²SCAN+rVV10": [-4.7, -1.8, 0.3], "optB88-vdW": [-3.1, -0.4, 1.5], "RPBE": [-3.3, -0.6, 1.3], "range": [1.8, 1.5, 1.3], "range_without_RPBE": [1.8, 1.5, 1.3]}}, "from_the_gas": {"about": "Of an ideal gas that is trapped at every collision, and then either leaves or takes this step, on 15 sites a nm². It assumes a free way to where the path begins, which may be a ready hole in the layer, so the real chance may be orders of magnitude lower.", "collisions_per_site_and_s_at_10_Pa": [8400.0, 7600.0, 7000.0], "log10_chance_per_collision_if_the_way_in_is_free": {"rev-vdW-DF2": [-10.9, -10.2, -9.7], "r²SCAN+rVV10": [-10.3, -9.7, -9.3], "optB88-vdW": [-13.4, -12.3, -11.5], "RPBE": [-31.4, -27.1, -24.1], "range": [21.1, 17.4, 14.8], "range_without_RPBE": [3.1, 2.6, 2.2]}}}, "in_rev-vdW-DF2": {"apart": {"Si3H8*": "it lies clear of the slab", "H*": "H to 2 Ta", "SiH3SiHSiH3*": "Si to 3 Si and 2 Ta; H to 1 Ta (×2); Si to 2 Si and 1 Ta"}, "along_the_path": {"before": {"eV_against_the_top_on_the_structures_mesh": 0.0, "parting_Si5–H6_Å": 1.71, "bonded": "Si to 2 Si and 2 Ta; H to 1 Ta (×3); Si to 1 Si and 1 Ta"}, "top": {"eV_against_the_top_on_the_structures_mesh": 0.0, "parting_Si5–H6_Å": 1.7, "bonded": "Si to 2 Si and 2 Ta; H to 1 Ta (×3); Si to 1 Si and 1 Ta"}, "after": {"eV_against_the_top_on_the_structures_mesh": -0.4, "parting_Si5–H6_Å": 2.57, "bonded": "Si to 2 Si and 2 Ta; H to 1 Si and 1 Ta; H to 1 Ta (×2); Si to 2 Si and 1 Ta"}}, "at_the_top": {"bonds_to_the_slab_Å": {"Si5–Si(s)": [2.47, 2.77], "Si5–Ta(s)": [2.68, 2.71], "H6–Ta(s)": [1.9], "H7–Ta(s)": [1.92], "Si8–Si(s)": [2.37], "Si8–Ta(s)": [2.8], "H10–Ta(s)": [1.94]}, "own_bonds_Å": {"Si1–H2": 1.5, "Si1–H3": 1.5, "Si1–H4": 1.5, "Si1–Si5": 2.37, "Si5–H6": 1.7, "Si5–H7": 1.71, "Si5–Si8": 2.81, "Si8–H9": 1.5, "Si8–H10": 1.65, "Si8–H11": 1.51}, "bader_charge_e": -0.83, "bader_charges_e": {"Si1": 1.92, "Si5": 0.62, "Si8": 1.57}, "work_function_eV": {"the_layer_alone": 3.4, "with_it": 3.55}, "wavenumbers_cm-1": "47 95 123 165 188 206 227 277 294 429 461 482 496 503 518 583 651 668 841 898 924 934 1096 1238 1253 1324 1414 1433 2012 2055 2099 2114 2145", "to_the_nearest_spectators_Å": ["H6–N(l) 2.36", "Si1–H(l) 2.64", "Si8–H(l) 3.24"], "structure_Å": "Si1 0.00 0.00 3.12; H2 1.33 0.43 3.68; H3 -1.06 0.91 3.66; H4 -0.26 -1.37 3.66; Si5 -0.03 -0.13 0.75; H6 1.58 -0.62 0.90; H7 0.37 1.51 0.52; Si8 -2.10 -1.94 1.33; H9 -2.61 -0.80 2.17; H10 -3.43 -2.39 0.47; H11 -2.13 -3.11 2.30; Ta(s) 0.45 1.40 -1.39; Ta(s) 1.76 -1.37 -0.84; Si(s) -2.04 0.38 -0.59; Si(s) -0.50 -2.68 -0.24; Ta(s) -2.85 -2.10 -1.35; N(l) 2.83 -2.62 1.03; H(l) 0.39 2.57 2.65; H(l) -4.92 -0.34 1.31"}}, "notes": ["Si3H8* is bound differently on the clean face (Si to 1 Si and 2 Ta; H to 1 Ta (×2)), so the two faces' values are of unlike states.", "In RPBE the reactant lies above the free molecule at this structure, so barriers and rates from that state mean little there."], "doubts": ["Some of these results are doubtful; see the notes after them."], "notes_on_the_results": {"doubts": ["In rev-vdW-DF2 1 of 3 starts of Si3H8* didn't stay as they were. The lowest of those became SiH3SiH2SiH2* + H*, 0.20 eV above the given state, which may be short-lived.", "On PET-MAD 10 of 56 starts of Si3H8* broke up, so it may split where it reaches the slab, as most of those starts put it in a ready hole in the layer. Its state is only the lowest that stayed whole.", "In rev-vdW-DF2 3 of 4 starts of Si3H8* on the clean face didn't stay as they were. The lowest of those became SiH3SiH2* + SiH2* + H*, 0.81 eV below the given state, which may be short-lived.", "On PET-MAD 12 of 48 starts of Si3H8* on the clean face broke up, so it may split as it lands. Its state is only the lowest that stayed whole.", "H*, with the layer, moves an atom of the slab by about 1.41 Å, so it doesn't simply lie on the face as that was cut.", "In rev-vdW-DF2 1 of 4 starts of SiH3SiHSiH3* didn't stay as they were. The lowest of those became SiH3SiHSiH2* + H*, 0.30 eV above the given state, which may be short-lived.", "In rev-vdW-DF2 1 of 5 starts of SiH3SiHSiH3* on the clean face didn't stay as they were. The lowest of those became SiH3SiH* + SiH3*, 0.28 eV below the given state, which may be short-lived.", "On a rigid slab the saddle has no imaginary mode, so its lowest one is left out of the rates."]}, "run_times": ["a search for a fragment's layers with the learned potential PET-MAD (195 atoms): 5,855 s on 16 vCPUs (Intel Xeon).", "anneals by molecular dynamics, and relaxations with a learned potential, and not DFT (141 atoms): 106 s on one shared H100.", "relaxations with a learned potential, and not DFT (141 atoms): 1 s on one shared H100.", "rev-vdW-DF2 relaxation of a slab in our DFT code, 5 runs (141 atoms): 194 to 685 s each on 16 vCPUs (AMD EPYC, Intel Xeon).", "rev-vdW-DF2 single point on a slab in our DFT code, with a search for lower electronic states, 3 runs (141 to 152 atoms): 39 to 672 s each on 16 vCPUs (AMD EPYC, Intel Xeon).", "a search for a fragment's poses with the learned potential PET-MAD (98 atoms): 548 s on 16 vCPUs (AMD EPYC).", "a search for a step's saddles with the learned potential PET-MAD, 2 runs (98 to 152 atoms): 2,921 to 4,006 s each on 16 vCPUs (AMD EPYC).", "a search for a fragment's poses among spectators with the learned potential PET-MAD (152 atoms): 2,236 s on 16 vCPUs (Intel Xeon).", "rev-vdW-DF2 search for a saddle and its ends in our DFT code, with the learned potential PET-MAD choosing the steps (152 atoms): 1,181 s on 16 vCPUs (Intel Xeon).", "r²SCAN+rVV10 single point on a slab in our DFT code, with a search for lower electronic states, 2 runs (141 to 152 atoms): 370 to 860 s each on 16 vCPUs (AMD EPYC, Intel Xeon).", "optB88-vdW single point on a slab in our DFT code, with a search for lower electronic states, 2 runs (141 to 152 atoms): 107 to 108 s each on 16 vCPUs (AMD EPYC, Intel Xeon).", "RPBE single point on a slab in our DFT code, with a search for lower electronic states, 2 runs (141 to 152 atoms): 116 to 173 s each on 16 vCPUs (AMD EPYC, Intel Xeon).", "rev-vdW-DF2 force constants of an adsorbate by finite differences in our DFT code, 2 runs (152 atoms): 932 to 1,414 s each on 16 vCPUs (Intel Xeon)."]}